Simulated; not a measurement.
{"what": "The passage of one HF molecule from the gas through monolayer 1H-MoS₂ with no defect.", "series": ["Gases through monolayer 1H-MoS₂ with no defect (the gas changes)", "HF through openings in monolayer 1H-MoS₂ (the opening changes)", "HF through sheets with no defect (the sheet changes)"], "method": "Plane-wave PAW DFT in VASP 6.6.1, with Gaussian smearing of 0.01 eV, and a correction of the energy for the cell's dipole. Structures, and every value that names no other method, are from r²SCAN+rVV10 on Γ alone, at its own lattice constant. Structures, paths and vibrations are on quicker settings (450 eV, coarser grids and softer datasets), and the values under energies are single points at 500 eV. At each minimum and top the next lower total moment was tried too. So was the next higher, if the free guest and the empty sheet have that much, if moments were opposed, or if the gap for turning a spin was under 1.2 eV. Where a low-lying state had two or more unpaired electrons on separate atoms, one start with those opposed was tried as well. The values of HSE06+D3(BJ), rev-vdW-DF2, RPBE+D3(0) are single points at those structures, from r²SCAN+rVV10's lowest spin state and any of another total within 0.4 eV, and not their own minima or saddles. D3 is added by the library dftd3, with no three-body term. Each value under energies includes the change that r²SCAN+rVV10 gave on a shifted 2×2 k-mesh. The periodic cell is neutral, with one guest, and the sheet free-standing, with no substrate or field. Spin is collinear, with no spin–orbit coupling. Energies are static, with no zero-point or thermal terms, except where they say so.", "search": "The learned potential PET-MAD-S 1.6 proposed the structures. It relaxed the gas from 36 random places and turns within the sheet, each at a fixed height and within 2.0 Å of the cell's middle, and from ten above it. From 0 of the lowest of those in which the gas and the sheet stayed whole, it pulled the gas out to both sides, which gave no whole way through. Minima were relaxed in r²SCAN+rVV10 with every atom free and the cell fixed. No way was tried on which the gas comes out in pieces or changes atoms with the sheet, and reactions weren't searched for, so a lower route or minimum may exist.", "lab_check": "This kind missed four of its five marks against measurements, in r²SCAN+rVV10, one of them only for want of two rates. The barriers out of bilayer silica's cage for Ar, Kr and Xe are 1% under, 11% over and 22% over those that we infer from release temperatures on Ru (Zhong et al., Adv. Funct. Mater. 29, 1806583), so their rise from Ar to Xe is 57% too steep. Ten wells on graphene are 19% deeper in all than values scaled from graphite's, and neon's twice as deep. Three wells' heights are within 4%. Of twelve measured limits on rates through perfect sheets, ten are met, and for two we have no rate. We found no measured barrier for a known vacancy, boundary or hole, so those are unchecked.", "known_errors": "The search can miss a lower path or minimum. Eight random cases were searched again, harder and from another seed: seven gave the same within 2 meV, and one a top 16% higher. In cells 1.8 times as large, three cases on graphene and h-BN had tops and wells within 7%. The other functionals are at the main one's lattice constant, so part of their spread is strain. In graphene and h-BN, RPBE gains about 0.8 eV for each Å by which the sheet's bonds lengthen in all, which can be most of a low barrier, and rev-vdW-DF2 a third of that. On the chalcogenides that turns the relaxations' noise into up to 0.01 eV, or all of helium's well. ", "definitions": "Energies count from the free, relaxed gas and the empty sheet, unless they say otherwise. The path runs from above the sheet to below it. A height is that of the gas's centre of mass over the sheet's middle plane, as that lies about the opening. A well is a minimum in which the gas is whole, and none of its atoms lies within 1.2 times their covalent radii's sum of one of the sheet's. A minimum that fails that test counts as bonded, but for a noble gas's. The energy that is simply called the well's is that of the lowest before the path's first hump, or where the faces are alike, of any deeper one after its last, whose mirror image would come first. One within the opening is any between the first and last humps, and can lie outside the sheet. The contacts are the shortest, and the tightest for the atoms' covalent radii, and needn't be whole shells. An element's widening is the mean move, away from the gas and within the sheet's plane, of its atom that is nearest to the gas and any up to 0.3 Å further. A tilt is the angle of the line from its F to its H from the upward normal.", "empty_sheet": {"cell": "Mo27S54", "lattice_constant_A": 3.176, "faces_are_alike": true, "widest_straight_channel_radius_to_the_nuclei_A": 1.83, "cell_moment_muB": 0, "gap_between_the_cells_levels_at_Γ_eV": {"r²SCAN+rVV10": 1.78, "HSE06+D3(BJ)": 2.17}}, "free_gas": {"bonds_A": ["F–H 0.928"], "moment_muB": 0}, "outcome": "There is no barrier to give, as the learned potential found no way on which the gas came through whole and left the sheet's atoms in their places. DFT didn't test that.", "energies": {"well_over_the_free_gas_eV": {"r²SCAN+rVV10": -0.163, "HSE06+D3(BJ)": -0.174, "rev-vdW-DF2": -0.152, "RPBE+D3(0)": -0.15}}, "agreement": {"well_over_the_free_gas": "The 4 functionals span 0.024 eV (15% of r²SCAN+rVV10's value), and agree on the sign."}, "well": {"height_A": 4.43, "tilt_degrees": 148, "own_bonds_A": ["F–H 0.939"], "closest_contacts_A": ["H to S 2.23"], "bader_charge_e": -0.04, "largest_move_of_a_sheet_atom_A": 0.01, "cell_moment_muB": 0, "gap_between_the_cells_levels_at_Γ_eV": {"r²SCAN+rVV10": 1.78, "HSE06+D3(BJ)": 2.17}}, "structures": {"about": "Cartesian positions in Å, from r²SCAN+rVV10, of the guest and then of 24 of the sheet's atoms about its way.", "cell": [[14.29, 8.25, 0.0], [-14.29, 8.25, 0.0], [0.0, 0.0, 17.0]], "empty": ["Mo 4.76 -0.92 0.00", "Mo 3.17 1.83 0.00", "S 4.76 0.92 1.56", "S 4.76 0.92 -1.56", "Mo 0.00 1.83 0.00", "S 1.59 0.92 1.56", "S 1.59 0.92 -1.56", "Mo -3.18 -3.67 0.00", "S -1.59 -4.58 1.56", "S -1.59 -4.58 -1.56", "Mo 0.00 -3.67 0.00", "S 1.59 -4.58 1.56", "S 1.59 -4.58 -1.56", "Mo -1.59 -0.92 0.00", "S 0.00 -1.83 1.56", "S 0.00 -1.83 -1.56", "Mo 3.18 -3.67 0.00", "Mo 1.59 -0.92 0.00", "S 3.18 -1.83 1.56", "S 3.18 -1.83 -1.56", "S -3.18 -1.83 1.56", "S -3.18 -1.83 -1.56", "S -1.59 0.92 1.56", "S -1.59 0.92 -1.56"], "well": ["F 1.08 -2.29 4.47", "H 0.62 -2.09 3.68", "Mo 4.76 -0.92 0.00", "Mo 3.18 1.83 0.00", "S 4.76 0.92 1.56", "S 4.76 0.92 -1.56", "Mo 0.00 1.83 0.00", "S 1.59 0.92 1.56", "S 1.59 0.92 -1.56", "Mo -3.17 -3.67 0.00", "S -1.59 -4.59 1.56", "S -1.59 -4.59 -1.56", "Mo 0.00 -3.67 0.00", "S 1.59 -4.59 1.56", "S 1.59 -4.59 -1.56", "Mo -1.59 -0.91 0.00", "S 0.00 -1.83 1.55", "S 0.00 -1.83 -1.55", "Mo 3.17 -3.67 0.00", "Mo 1.59 -0.91 0.00", "S 3.18 -1.83 1.56", "S 3.18 -1.83 -1.56", "S -3.18 -1.83 1.56", "S -3.18 -1.83 -1.56", "S -1.59 0.92 1.56", "S -1.59 0.92 -1.56"]}, "run_times": ["r²SCAN+rVV10 relaxations of the perfect sheet's unit in VASP, at eight lattice constants (3 atoms): 1,317 s on 8 vCPUs (AMD EPYC).", "r²SCAN+rVV10 relaxation in VASP, with any trials of other spin states, 2 runs (81 to 83 atoms): 344 to 1,108 s each on 32 vCPUs (AMD EPYC).", "r²SCAN+rVV10 relaxation in VASP, with any trials of other spin states (2 atoms): 159 s on 8 vCPUs (Intel Xeon).", "a search for resting places and paths, by the learned potential PET-MAD-S 1.6 (83 atoms): 441 s on 8 vCPUs (Intel Xeon).", "single points in VASP, with any trials of other spin states, by r²SCAN+rVV10, rev-vdW-DF2, RPBE+D3(0), 2 runs (81 to 83 atoms): 3,382 to 3,424 s each on 16 vCPUs (AMD EPYC).", "single points in VASP, with any trials of other spin states, by r²SCAN+rVV10, HSE06+D3(BJ), 2 runs (81 to 83 atoms): 1,816 to 2,988 s each on 32 vCPUs (Intel Xeon).", "the guest's vibrations by finite differences, in r²SCAN+rVV10, in VASP (2 atoms): 469 s on 8 vCPUs (AMD EPYC).", "single points in VASP, with any trials of other spin states, by r²SCAN+rVV10, rev-vdW-DF2, RPBE+D3(0) (2 atoms): 498 s on 8 vCPUs (AMD EPYC).", "single points in VASP, with any trials of other spin states, by r²SCAN+rVV10, HSE06+D3(BJ) (2 atoms): 190 s on 8 vCPUs (AMD EPYC).", "single points in VASP, with any trials of other spin states, by r²SCAN+rVV10 (2 atoms): 62 s on 8 vCPUs (AMD EPYC)."]}